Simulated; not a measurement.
{"formula": "Eu2H3Cl", "space_group": "P-3m1", "property": "lattice thermal conductivity", "of": {"temperature_K": 300}, "method": {"name": "the phonons' Boltzmann equation with three-phonon, four-phonon and isotope scattering but none by spins, and wave-like tunnelling between branches, on forces from r²SCAN", "program": "The DFT code, phono3py 4.13 and FourPhonon 1.3, with our own scripts for the force constants", "known_error": "In our test of r²SCAN near 300 K on 44 crystals that are bonded in three dimensions, it lay typically 13% above single crystals' measured values and 50% above polycrystals', and one in ten was off by a factor of 2. None of those was a metal or a magnet, or held hydrogen."}, "notes": ["The crystal is taken as perfectly ordered, and any mixing of its elements on one kind of site, as in a solid solution, would usually lower the conductivity, and greatly if their masses differ widely.", "The conductivity is a mean over directions, for the perfect lattice as it is at 0 K, whether or not that survives to this temperature.", "The force constants were fitted to the forces in 124 randomly displaced supercells, without the long-range forces of Born charges, for which the crystal's gap in r²SCAN is too narrow.", "The forces are those of the ferromagnetic state that was calculated, at 0 K. Heat that the spins carry is left out, and so is their scattering of phonons. That scattering would lower the lattice's part, above all where the spins are disordered. In our test at 300 K, MnF₂, MnO and MnTe, and NiO and Fe₂O₃ with a U, came out at 0.7 to 1.4 times their measured conductivities, but Cr₂O₃ at 3.4 times.", "The strongest bonds set the cubic forces' share, which says little of a loosely held atom.", "The carriers' medians are weighted by the heat that each mode carries, and that of the free path needn't be the product of the other two. These medians follow whichever modes still carry the heat, so more scattering can raise them.", "Branches are counted from the lowest at each wavevector.", "The phonons' mesh has 2,025 wavevectors, and a listed mode's share of the heat is that of all its equivalent wavevectors together. The modes nearest Γ also stand for the longer waves that the mesh misses, so their shares, and those of the lowest frequencies, depend on the mesh. The four-phonon rates are sampled at random, so the lifetime and share of a mode that is scattered mostly that way can be far off.", "Tunnelling between branches is in the conductivity, and is left out of the shares of the heat and of the medians.", "Hydrogen's zero-point motion is large, and its effect on the force constants is left out. In our test, r²SCAN gave LiH 1.5 times its measured conductivity, and NaH 3 times a pressed pellet's.", "The heat capacity and the diffusivity too are the vibrations' alone.", "Wavevectors q are in the reciprocal axes of the conventional cell.", "The remaining notes are on the crystal's structure and ground state.", "r²SCAN can make the volume of a compound of divalent Eu 5% too small.", "r²SCAN puts europium's filled 4f states too high, so the real gap may be much wider than r²SCAN's.", "r²SCAN can choose the wrong magnetic order, or give one to a crystal that really has none."], "caution": "The crystal's structure or ground state is in some doubt; see the notes after the results.", "values": {"conductivity_W_per_m_K": 2.9, "conductivity_by_axis_W_per_m_K": {"a": 3.3, "b": 3.3, "c": 2.1}, "isotopically_pure_conductivity_W_per_m_K": 2.9, "conductivity_in_100_nm_grains_W_per_m_K": 2.3, "conductivity_by_axis_within_one_100_nm_grain_W_per_m_K": {"a": 2.9, "b": 2.9, "c": 1.3}, "frequency_below_which_heat_is_carried_in_100_nm_grains_cm-1": {"50%": 67, "90%": 116}, "percent_of_heat_by_the_lowest_three_branches_in_100_nm_grains": 60, "lattice_thermal_diffusivity_mm2_per_s": 1.7, "isochoric_heat_capacity_MJ_per_m3_K": 1.69, "heat_carriers": {"median_free_path_nm": 12, "median_speed_km_per_s": 1.7, "median_lifetime_ps": 7.4, "percent_of_heat_capacity_that_carries_half_the_heat": 4.6}, "frequency_below_which_heat_is_carried_cm-1": {"50%": 60, "90%": 113}, "percent_of_heat_by_frequency_cm-1": {"0 to 20": 13, "20 to 40": 14, "40 to 60": 24, "60 to 80": 18, "80 to 100": 17, "100 to 120": 8, "120 to 140": 4, "over 140": 3}, "percent_of_heat_by_branch": {"1": 18, "2": 23, "3": 25, "4": 12, "5": 11, "6": 9, "7 to 18": 3}, "modes_that_carry_the_most_heat": [{"branch": 3, "at": "q = (0, 0, 1/9)", "equivalent_wavevectors": 2, "frequency_cm-1": 19, "speed_km_per_s": 3.4, "lifetime_ps": 130, "percent_of_heat": 4.2}, {"branch": 2, "at": "q = (1/15, 0, 1/9)", "equivalent_wavevectors": 6, "frequency_cm-1": 18, "speed_km_per_s": 2.1, "lifetime_ps": 85, "percent_of_heat": 2.9}, {"branch": 3, "at": "q = (1/15, 0, 0)", "equivalent_wavevectors": 6, "frequency_cm-1": 24, "speed_km_per_s": 3.8, "lifetime_ps": 21, "percent_of_heat": 2.8}, {"branch": 1, "at": "q = (1/15, 0, 0)", "equivalent_wavevectors": 6, "frequency_cm-1": 13, "speed_km_per_s": 2.2, "lifetime_ps": 36, "percent_of_heat": 1.6}, {"branch": 1, "at": "q = (0, 1/15, 1/9)", "equivalent_wavevectors": 6, "frequency_cm-1": 18, "speed_km_per_s": 2.2, "lifetime_ps": 34, "percent_of_heat": 1.3}, {"branch": 3, "at": "q = (0, 1/15, 1/9)", "equivalent_wavevectors": 6, "frequency_cm-1": 28, "speed_km_per_s": 3.2, "lifetime_ps": 16, "percent_of_heat": 1.2}, {"branch": 3, "at": "q = (1/15, 1/15, 1/9)", "equivalent_wavevectors": 12, "frequency_cm-1": 45, "speed_km_per_s": 3.4, "lifetime_ps": 8.2, "percent_of_heat": 1.1}, {"branch": 2, "at": "q = (1/15, 0, 0)", "equivalent_wavevectors": 6, "frequency_cm-1": 14, "speed_km_per_s": 2.4, "lifetime_ps": 22, "percent_of_heat": 1.1}], "heat_capacity_weighted_anharmonic_linewidth_percent_of_frequency": 4.0, "cubic_forces_at_classical_thermal_displacements_percent_of_harmonic": 20, "four_phonon_percent_of_heat_carrying_phonons_scattering": 17, "tunnelling_percent_of_conductivity": 4}, "structure": {"cell": {"a": 4.021, "c": 6.755}, "sites": [["Eu", "2d", "1/3", "2/3", 0.2007], ["H", "1a", 0, 0, 0], ["H", "2d", "1/3", "2/3", 0.8457], ["Cl", "1b", 0, 0, 0.5]], "relaxed_in": "r²SCAN", "starting_structure": "a calculated one from the Materials Project"}, "ground_state": {"method": "r²SCAN", "program": "dft", "energy_above_hull_meV_per_atom": 10, "magnetic_order": "ferromagnetic", "kind_of_order_is_decided_in_this_method": false}, "notes_on_the_results": {"notes": ["The conductivity would be 26% higher without four-phonon scattering, and 2% lower in the relaxation-time approximation.", "Our own correction for the longest sound waves, which phono3py's mesh samples poorly, gives 7% of the conductivity.", "The grains' walls are taken to scatter every phonon. The conductivity in grains includes 0.11 W/(m K) of tunnelling, which was calculated again with the walls' scattering added to the modes' widths. The values by axis within one grain include tunnelling.", "Tunnelling isn't calculated again for the mean values without four-phonon scattering and with one isotope of each element, but is held at 0.11 W/(m K).", "By the fitted force constants, the lowest optical mode at Γ is 76 cm⁻¹, moving the atoms mostly perpendicular to c, with 100% of its kinetic energy on Eu; and the lowest mode of the waves that double the cell, at A, is 42 cm⁻¹, moving the atoms mostly perpendicular to c, with 99% of its kinetic energy on Eu. A mode can be low because its atoms are heavy, so these shares needn't show which atom is held most loosely.", "A separate calculation of its harmonic spectrum, by frozen waves, found no imaginary mode at its own wavevectors.", "The remaining notes are on the crystal's structure and ground state.", "The magnetic order is undecided, since the lowest states are too close to rank with confidence.", "The gap depends on the order: in r²SCAN and on the same k-points, another state, with opposed spins and no net moment, has a gap that is 0.19 eV wider."]}, "run_times": {"this_property": ["Drawing of randomly displaced supercells: 1 s on 4 vCPUs (AMD EPYC).", "r²SCAN single point, 128 runs (spin-polarised): from 11 s (18 atoms, 4×4×4 k-mesh) to 56 s (30 atoms, 90 k-points) on 16 vCPUs (AMD EPYC), summing to 56 min.", "phono3py and FourPhonon, phonon Boltzmann transport with three-phonon scattering and randomly sampled four-phonon processes, after a fit of force constants to given forces (6 atoms, 2,025 three-phonon q-points): 1.9 min on 16 vCPUs (AMD EPYC).", "Together these used 15 vCPU-hours."]}}